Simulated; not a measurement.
{"formula": "GdPtAs", "space_group": "P6_3/mmc", "property": "band gap", "method": {"name": "HSE06, without phonons or spin–orbit coupling", "program": "dft", "known_error": "In our tests HSE06 closed several narrow gaps, of up to 0.3 eV, and an optical one of 0.75 eV. A zero can also be false where the real crystal has a lower symmetry."}, "notes": ["The run keeps the crystal's symmetry, so it could miss a gap that needs orbitals or charges to order.", "The remaining notes are on the crystal's structure and ground state.", "r²SCAN can choose the wrong magnetic order in a metal."], "structure": {"cell": {"a": 4.285, "c": 15.554}, "sites": [["Gd", "2a", 0, 0, 0], ["Gd", "2b", 0, 0, 0.25], ["Pt", "4f", "1/3", "2/3", 0.133], ["As", "4f", "1/3", "2/3", 0.618]], "relaxed_in": "r²SCAN", "starting_structure": "a calculated one from the Open Quantum Materials Database"}, "values": {"band_gap_eV": 0.0}, "ground_state": {"method": "r²SCAN", "program": "dft", "energy_above_hull_meV_per_atom": 0, "band_gap_eV": 0.0, "band_gap_with_spin_orbit_eV": 0.0, "magnetic_order": "ferromagnetic"}, "notes_on_the_results": {"notes": ["Neither spin has a gap at the Fermi level in HSE06."]}, "run_times": {"this_property": ["HSE06 single point with band energies (12 atoms, 98 k-points, bands at 2 k-points, spin-polarised): 3.7 min on 16 vCPUs (AMD EPYC).", "HSE06 single point with band energies (12 atoms, 98 k-points, bands at 2 k-points, spin-polarised): 2.3 min on 32 vCPUs (AMD EPYC).", "PBEsol+U single point, 2 runs (12 atoms, 16 k-points, spin-polarised): 10 s each on 4 vCPUs (AMD EPYC).", "PBEsol+U search for the lowest filling of the orbitals (12 atoms, 16 k-points, spin-polarised, light settings): 39 s on 4 vCPUs (AMD EPYC).", "Together these used 2.3 vCPU-hours."]}}